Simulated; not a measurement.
{"formula": "NaSn(HPO4)F", "space_group": "Pnma", "property": "dielectric response", "method": {"name": "r²SCAN perturbation theory for the field, and r²SCAN+rVV10 finite displacements for the vibrations, at 0 K", "program": "dft", "known_error": "In our tests against measurements, in r²SCAN, electronic permittivities of main-group and closed-shell compounds were typically 4% too high (65 crystals), but no tested crystal was molecular or hydrogen-bonded."}, "notes": ["Harmonic stretches of bonds to H lie several per cent above the real ones.", "The indices and the reflectance, at normal incidence, hold well below the gap and above the vibrations, and the polarisability is by Clausius and Mossotti's relation. A single permittivity is a mean over directions, and the single index and the reflectance follow from the mean electronic permittivity. The principal indices are listed lowest first, and the birefringence is their spread.", "Tensors have x along a and y in the plane of a and b, and a Born tensor is that of the atom at its site's listed position, with a row for each direction of the field. An element's sites are numbered in the structure's order.", "The listed frequencies are harmonic, at Γ and transverse, with each degenerate set given once. Stability away from Γ wasn't calculated.", "The values leave out spin–orbit coupling.", "The remaining notes are on the crystal's structure and ground state.", "The gap in r²SCAN+rVV10 is typically 20 to 30% too narrow, by our tests."], "caution": "Some of these results are doubtful; see the notes after them.", "structure": {"cell": {"a": 4.74, "b": 5.187, "c": 18.553}, "sites": [["Na", "4c", 0.2252, 0.25, 0.008], ["Sn", "4c", 0.286, 0.25, 0.6411], ["H", "4c", 0.1822, 0.25, 0.2557], ["P", "4c", 0.263, 0.25, 0.3714], ["O", "4c", 0.3493, 0.25, 0.2872], ["O", "4c", 0.4461, 0.25, 0.1232], ["O", "8d", 0.0997, 0.5091, 0.9039], ["F", "4c", 0.1645, 0.25, 0.5358]], "relaxed_in": "r²SCAN+rVV10", "starting_structure": "a measured one from the Crystallography Open Database"}, "values": {"static_permittivity": null, "electronic_permittivity": 2.94, "ionic_permittivity": null, "refractive_index": 1.72, "principal_refractive_indices": [1.634, 1.741, 1.77], "birefringence": 0.136, "reflectance_below_the_gap": 0.069, "electronic_polarisability_Å3_per_formula_unit": 10.7, "static_permittivity_tensor": null, "electronic_permittivity_tensor": [[3.03, 0, 0], [0, 3.13, 0], [0, 0, 2.67]], "born_charges_e": [{"site": "Na", "mean": 1.17, "tensor": [[1.06, 0, 0.05], [0, 1.05, 0], [-0.02, 0, 1.38]]}, {"site": "Sn", "mean": 2.78, "tensor": [[2.65, 0, -0.32], [0, 3.5, 0], [-0.11, 0, 2.19]]}, {"site": "H", "mean": 0.68, "tensor": [[0.91, 0, 0.33], [0, 0.43, 0], [0.46, 0, 0.7]]}, {"site": "P", "mean": 3.65, "tensor": [[4.04, 0, 0.57], [0, 3.97, 0], [0.04, 0, 2.93]]}, {"site": "O1", "mean": -1.47, "tensor": [[-1.44, 0, 0.01], [0, -1.0, 0], [0.08, 0, -1.97]]}, {"site": "O2", "mean": -1.83, "tensor": [[-2.48, 0, 0.1], [0, -2.03, 0], [-0.1, 0, -0.99]]}, {"site": "O3", "mean": -1.89, "tensor": [[-1.94, -0.88, -0.09], [-1.12, -2.56, 0.01], [-0.03, 0.07, -1.16]]}, {"site": "F", "mean": -1.2, "tensor": [[-0.86, 0, -0.35], [0, -0.81, 0], [-0.21, 0, -1.92]]}], "infrared_active_frequencies_cm-1": [38, 52, 57, 91, 111, 124, 145, 152, 161, 173, 178, 202, 234, 241, 247, 255, 256, 261, 270, 380, 409, 418, 464, 501, 516, 532, 536, 566, 596, 650, 833, 872, 1003, 1015, 1030, 1103, 1116, 1148, 1279, 3299, 3428], "permittivity_that_each_adds": null, "other_optical_frequencies_cm-1": [28, 29, 41, 53, 54, 54, 55, 62, 88, 92, 94, 110, 128, 131, 132, 148, 149, 150, 155, 158, 171, 176, 184, 187, 194, 201, 207, 220, 220, 238, 245, 253, 259, 269, 384, 404, 407, 412, 422, 463, 464, 517, 532, 533, 533, 538, 592, 596, 650, 654, 654, 860, 870, 1014, 1015, 1030, 1034, 1034, 1103, 1118, 1148, 1286, 3299, 3444], "highest_polar_longitudinal_frequency_cm-1": 3444}, "ground_state": {"method": "r²SCAN+rVV10", "program": "dft", "energy_above_hull_meV_per_atom": 0, "magnetic_order": "none"}, "notes_on_the_results": {"notes": ["Light that passes straight through the layers has indices of 1.741 and 1.770, which differ by 0.030.", "The static permittivity is too unsure to count as a result. It rests on a polar vibration so soft, at 52 cm⁻¹, that a small error in the forces would change it by more than a fifth. As calculated, the static permittivity would be 6.78 along a, 42.1 along b and 5.13 along c, with a mean of 18.0. The polar vibrations' mean frequency, weighted by what each adds and taken over inverse squares, is only roughly 60 cm⁻¹.", "The lowest optical vibration's kinetic energy is 56% Sn, 19% O and 14% Na, and the highest one's 94% H.", "The structure's symmetry forbids piezoelectricity."]}, "run_times": {"this_property": ["r²SCAN+rVV10 finite-difference Γ-point phonons with their ground state (36 atoms, 24 k-points): 3.5 min on 16 vCPUs (AMD EPYC).", "r²SCAN DFPT permittivity and Born charges with their ground state (36 atoms, 24 k-points, further k-points of its own for the field's response): 33 s on 16 vCPUs (AMD EPYC).", "Together these used 64 vCPU-minutes."]}}